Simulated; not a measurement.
{"material": "amorphous Si₉₂N₈ at 2.439 g/cm³", "nominal_atomic_percent": {"N": 8.0, "Si": 92.0}, "how_its_cells_were_made": "Learned potentials (NEPs) cooled 6 melts of about 100 atoms (starting temperature 2400 to 3200 K) at 5.6 to 310 K/ps, at the stated density. Of several coolings of each, the amorphous one of lowest energy was annealed by the learned potential PET-MAD. The amorphous ones were 5 from NEP89 and 1 from the NEP fitted to PBEsol. VASP, in r²SCAN+rVV10 without spin, then relaxed each glass's atoms at 0 K. Springs hindered gas molecules from forming while it was hot. The density is an input. So fast a quench leaves far more dangling bonds than a real film has, and the composition may really crystallise or unmix.", "cell": "Number 4 of 6. One cell's values scatter about the glass's.", "atoms_in_the_cell": {"N": 8, "Si": 92}, "structure": {"method": "A learned potential's quench, last relaxed in r²SCAN+rVV10 by our DFT code.", "cubic_cell_side_angstrom": 12.244, "positions_angstrom": {"N": [[1.84, 2.02, 4.0], [5.99, 2.15, 4.74], [2.75, 11.94, 2.41], [1.75, 11.65, 10.94], [2.37, 2.18, 1.28], [9.44, 10.49, 7.92], [10.37, 11.96, 1.61], [7.11, 4.6, 10.0]], "Si": [[2.97, 1.42, 2.74], [9.25, 0.65, 2.55], [7.85, 9.81, 8.19], [1.25, 6.24, 10.13], [6.54, 5.48, 5.23], [10.61, 1.19, 4.43], [7.92, 3.98, 2.37], [2.3, 1.58, 8.65], [5.59, 5.87, 7.28], [2.81, 3.25, 12.19], [12.07, 9.72, 0.39], [5.37, 1.3, 6.19], [7.31, 3.35, 4.62], [6.94, 11.64, 11.5], [6.54, 11.51, 9.18], [8.78, 8.36, 11.71], [2.64, 5.32, 1.0], [8.67, 7.77, 3.0], [11.32, 3.55, 10.5], [5.04, 2.61, 11.7], [2.34, 8.74, 2.56], [1.27, 5.43, 2.9], [7.15, 9.23, 6.02], [1.9, 7.45, 0.47], [0.65, 1.77, 1.08], [3.75, 11.19, 1.13], [8.29, 10.91, 4.84], [9.61, 11.71, 6.68], [4.53, 8.56, 3.49], [6.72, 6.17, 9.25], [10.03, 6.38, 0.0], [6.0, 3.27, 9.59], [1.64, 5.35, 8.0], [10.92, 4.59, 5.45], [6.13, 6.52, 0.27], [0.93, 8.87, 6.37], [4.82, 6.23, 3.84], [4.35, 10.87, 8.65], [9.65, 2.11, 9.73], [11.29, 3.41, 0.62], [0.17, 2.12, 3.32], [11.39, 8.25, 5.01], [1.98, 10.23, 11.93], [1.29, 2.7, 10.46], [11.48, 4.37, 3.05], [7.2, 8.39, 1.2], [8.4, 1.28, 11.55], [0.41, 3.69, 6.77], [5.75, 10.06, 2.01], [10.46, 7.25, 8.53], [8.96, 1.62, 7.55], [2.2, 3.17, 5.31], [11.84, 12.14, 6.0], [3.28, 5.12, 10.41], [2.18, 6.86, 6.35], [9.17, 2.5, 1.15], [4.2, 4.33, 8.3], [0.25, 1.48, 7.6], [1.67, 10.97, 5.52], [11.46, 10.79, 2.33], [4.18, 7.71, 7.11], [4.8, 0.33, 11.77], [8.32, 7.88, 9.45], [1.78, 8.53, 10.12], [7.77, 4.87, 11.63], [10.24, 12.16, 12.15], [1.56, 10.88, 3.14], [0.01, 8.91, 8.54], [3.17, 12.22, 10.07], [9.57, 5.71, 2.24], [7.02, 11.89, 3.01], [11.21, 5.82, 10.25], [0.42, 7.54, 3.15], [2.78, 5.37, 4.65], [9.37, 2.84, 5.62], [5.42, 1.56, 3.16], [4.0, 11.43, 6.33], [11.34, 0.6, 9.41], [10.79, 10.59, 9.03], [11.87, 7.53, 0.98], [10.28, 10.06, 11.22], [8.07, 7.22, 5.21], [3.62, 2.54, 7.01], [10.14, 6.67, 6.22], [4.81, 5.32, 1.76], [3.93, 8.64, 9.23], [4.91, 6.94, 10.55], [9.99, 9.61, 3.73], [6.72, 1.38, 8.13], [5.86, 3.29, 1.55], [4.86, 9.37, 5.64], [0.46, 0.52, 11.35]]}}, "density": {"method": "It's an input.", "g_per_cm3": 2.44}, "pressure": {"method": "The static pressure at that density, in r²SCAN+rVV10 by our DFT code.", "known_error": "It was within 1.5 GPa of VASP's in 19 films. It depends on the quench, and isn't a prediction of a deposited film's stress.", "gpa": 0.8}, "thermal_conductivity": {"method": "Calculated by the harmonic theory of Allen and Feldman, in r²SCAN+rVV10 without spin, by our plane-wave PAW DFT code. That relaxed the cell's atoms again at its volume, to 0.003 eV/Å, and found its force constants by perturbation theory, at 500 eV and the k-point (¼, ¼, ¼). They were interpolated to 4×4×4 wavevectors. The long-ranged forces of the Born charges are left out in this cell, where the filled and empty levels at that k-point, which may be a defect's, lie within 0.5 eV, and the levels there are smeared by 0.05 eV. A mode's diffusivity sums its couplings to the others by the heat flux, and we gave that sum's delta function a Gaussian's standard deviation of 1.1 meV, which is four spacings of the lower half of the modes. The modes have Bose–Einstein statistics, and the structure is frozen at every temperature. Anharmonicity, the long free paths of sound waves, any electrons' heat and a film's interfaces are left out.", "known_error": "It failed its check, and can read far too low. For 17 films of silicon nitride, silicon and carbon at room temperature, it gave a median 0.7 of the measured value, and 0.4 to 1.0 for eight in ten. It told them apart no better than one constant does. Hydrogenated silicon came out at a third of the measured value, and a bulk diamond-like carbon at under a tenth. Three carbon films read 0.8 to 1.5 at room temperature, and 0.4 to 0.9 at 100 K.", "cautions": ["Some of these results are doubtful; see the notes after them."], "at_300_k_w_per_m_k": 0.769, "along_x_y_and_z_at_300_k_w_per_m_k": [0.769, 0.73, 0.807], "by_temperature_w_per_m_k": {"100 K": 0.449, "150 K": 0.599, "200 K": 0.685, "250 K": 0.737, "300 K": 0.769, "400 K": 0.804, "500 K": 0.822, "600 K": 0.832}, "notes_on_the_results": {"cautions": ["In this cell, halving or doubling the Gaussian changes the value at 100 K by 15%."]}}, "run_times": ["r²SCAN+rVV10 relaxation, perturbation theory and Allen–Feldman sums in our DFT code (100 atoms): 563 s on 16 vCPUs (AMD EPYC)."]}